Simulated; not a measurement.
{"formula": "LiCe5S8", "space_group": "I-4", "property": "magnetic ground state among collinear orders", "method": {"name": "r²SCAN", "program": "dft", "known_error": "On compounds of Ce, Yb and the actinides in our tests, it told rightly whether a magnet has a net moment or is an antiferromagnet in 29 of 41, and gave moments to 30 of 43 that have no magnetic order. Its competing phases and elements may have used any of our builds. Put on one zero, their energies agreed within 0.13 meV per atom in nine of ten, but about one magnetic run in fifty ended in another state."}, "notes": ["The moments are spins alone, and a site's is that within a sphere whose radius is about 0.4 of its atom's shortest bond.", "A label such as Ce1 counts that element's sites, in the structure's order.", "r²SCAN leaves the 4f electron of trivalent Ce at the Fermi level, which can make an insulator a metal. A partly filled 4f shell has several states in r²SCAN, and a calculation can end in one that is up to 0.1 eV per atom above the lowest.", "Beside the open 4f shell of trivalent Ce, Eu or Yb, the gap in r²SCAN usually opens at the 4f levels, and was 4 to 8 times too narrow in our tests on five oxides.", "The moment on Ce is the spin alone, without the orbital moment, which opposes the spin and is usually larger."], "caution": "Some of these results are doubtful; see the notes after them.", "values": {"magnetic_order": "ferromagnetic", "kind_of_order_is_decided_in_this_method": false, "net_moment_μB_per_formula_unit": 5.0, "magnetisation_T": 0.18, "site_moments_μB": {"Ce1": 0.98, "Ce2": 0.99}, "list_of_orders": [{"order": "spins opposed in 1/4 of the Ce1–Ce2 pairs at 3.99 Å, half of the Ce2–Ce2 pairs at 3.99 Å, half at 5.83 Å, half at 5.87 Å and 1/4 of the Ce1–Ce2 pairs at 5.90 Å", "energy_meV_per_magnetic_atom": -34}, {"order": "spins opposed in half of the Ce1–Ce2 pairs at 3.99 Å, half of the Ce2–Ce2 pairs at 3.99 Å, half at 5.83 Å, half at 5.87 Å and half of the Ce1–Ce2 pairs at 5.90 Å", "energy_meV_per_magnetic_atom": -34}, {"order": "spins opposed in none of the Ce1–Ce2 pairs at 3.99 Å, all of the Ce2–Ce2 pairs at 3.99 Å, none at 5.83 Å, half at 5.87 Å and half of the Ce1–Ce2 pairs at 5.90 Å", "energy_meV_per_magnetic_atom": -34}, {"order": "parallel spins", "energy_meV_per_magnetic_atom": 0}]}, "structure": {"cell": {"a": 8.596, "c": 8.683}, "sites": [["Li", "2a", 0, 0, 0], ["Ce", "2c", 0, 0.5, 0.25], ["Ce", "8g", 0.1301, 0.2521, 0.6302], ["S", "8g", 0.0691, 0.3182, 0.9517], ["S", "8g", 0.075, 0.1819, 0.314]], "relaxed_in": "r²SCAN", "starting_structure": "a calculated one, made by putting other elements into a structure from the Materials Project or the Crystallography Open Database and relaxing it with the learned potential PET-OMat"}, "ground_state": {"method": "r²SCAN", "program": "dft", "energy_above_hull_meV_per_atom": 15}, "notes_on_the_results": {"notes": ["By their coarse meshes of k-points, the list's energies can be several meV off.", "The magnetic order is undecided, since the lowest states are too close to rank with confidence. One of them has a net moment of 3.0 μB per formula unit, and the values are for another. The pairs that S bridges at over 140° are Ce–S–Ce at 5.83 to 5.93 Å (158 to 164°).", "This is the lowest state found from 14 collinear starts. The list's distances and energies, per Ce, are from rougher runs with fewer k-points, on the structure relaxed from parallel spins. With the full k-points, and relaxed only where that promised a gain, the best other state lies 0.8 meV per Ce higher. The list leaves out further states, from −34 up.", "The rougher runs and the final ones disagree by far more than their k-points explain, so they probably reached different fillings of the orbitals. So the differences from parallel spins in the list aren't couplings of the spins, and the order is in doubt."]}}